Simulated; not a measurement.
{"formula": "Ag2TeS", "space_group": "Cmc2_1", "property": "Seebeck coefficient against doping and temperature", "of": {"carriers": "electrons"}, "method": {"name": "Boltzmann equation at a constant relaxation time, on HSE06's bands with spin–orbit coupling, as our own script fitted them to its levels and r²SCAN's", "program": "The DFT code and BoltzTraP2 26.3.1", "known_error": "In our tests on five undoped semimetals at 300 K, it had the wrong sign in two, and missed the measured coefficients by 8 to 79 μV/K, while it gave another, Fe₂VAl, a false gap of about 1 eV. In later tests with the DFT code on ScAs and WSi₂, whose bands overlap by over 1 eV, it had the right signs, and missed their small coefficients by up to 7 μV/K. Our only test on a doped crystal whose bands overlap by over 0.1 eV in r²SCAN was Cu₃SbSe₄, which is really a semiconductor, and there it missed measured coefficients by up to 370 μV/K. Our checks add no k-points between the lines that a note describes, so a value can occasionally be off by several times what they show, above all where many bands cross near an edge, as in a supercell."}, "notes": ["Each mass is that of one parabolic band with as many electrons and the same conductivity or Seebeck coefficient. Those are of the electrons alone, and count the undoped crystal's own among them.", "The values without an axis are for grains of all orientations side by side.", "While one sign of carrier conducts, the coefficient depends on how the relaxation time changes with energy, and not on its length. The second set of values has scattering in proportion to the density of states, which in doped crystals missed measurements by more, nearly always falling short, and sometimes had the wrong sign. Among undoped semimetals it had the measured sign in CoSi, NbP, NbAs, TaAs and ScAs, but on r²SCAN's bands not in Fe₂VAl.", "Doping only moves the Fermi level in the static crystal's bands, which is crude at 10²¹ per cm³. Phonon drag and polarons are left out, and whether the crystal can be so doped or so heated isn't calculated.", "The remaining notes are on the crystal's structure and ground state.", "r²SCAN+rVV10 puts Cu's and Ag's filled d levels too high, so such a compound's gap is typically 0.6 to 1.1 eV too narrow, and can close."], "caution": "Some of these results are doubtful; see the notes after them.", "structure": {"cell": {"a": 4.52, "b": 10.403, "c": 8.247}, "sites": [["Ag", "4a", 0, 0.1122, 0], ["Ag", "4a", 0, 0.2784, 0.3127], ["Te", "4a", 0, 0.4803, 0.0885], ["S", "4a", 0, 0.3271, 0.8487]], "relaxed_in": "r²SCAN+rVV10", "starting_structure": "a calculated one from the Alexandria database"}, "values": {"net_doping_per_cm3": [1e+18, 1e+19, 1e+20, 1e+21], "seebeck_coefficient_microvolt_per_K": {"300 K": [-30, -36, -61, -23], "600 K": [-47, -54, -92, -45], "900 K": [-55, -61, -99, -64]}, "seebeck_coefficient_with_scattering_by_density_of_states_microvolt_per_K": {"300 K": [-2, -6, -28, -16], "600 K": [-4, -7, -30, -26], "900 K": [-2, -5, -25, -34]}, "seebeck_coefficient_by_axis_microvolt_per_K": {"a": {"300 K": [18, 10, -52, -20], "600 K": [21, 14, -55, -41], "900 K": [22, 16, -40, -59]}, "b": {"300 K": [-36, -40, -54, -25], "600 K": [-57, -62, -91, -48], "900 K": [-66, -71, -105, -68]}, "c": {"300 K": [-89, -89, -75, -23], "600 K": [-134, -135, -124, -44], "900 K": [-152, -153, -150, -65]}}, "conductivity_over_relaxation_time_1e18_per_ohm_m_s": {"300 K": [7.1, 7.3, 12, 72], "600 K": [9.5, 9.7, 14, 70], "900 K": [13, 13, 16, 67]}, "conductivity_over_relaxation_time_by_axis_1e18_per_ohm_m_s": {"a": {"300 K": [7.6, 7.4, 9.4, 54], "600 K": [11, 11, 12, 52], "900 K": [15, 15, 15, 50]}, "b": {"300 K": [8.3, 8.6, 14, 81], "600 K": [10, 11, 15, 79], "900 K": [14, 14, 17, 77]}, "c": {"300 K": [5.4, 6.0, 13, 80], "600 K": [7.4, 7.9, 14, 78], "900 K": [10, 10, 16, 76]}}, "undoped_seebeck_coefficient_microvolt_per_K": {"300 K": -30, "600 K": -47, "900 K": -54}, "undoped_seebeck_coefficient_with_scattering_by_density_of_states_microvolt_per_K": {"300 K": -2, "600 K": -3, "900 K": -2}, "undoped_seebeck_coefficient_by_axis_microvolt_per_K": {"a": {"300 K": 19, "600 K": 22, "900 K": 22}, "b": {"300 K": -36, "600 K": -56, "900 K": -65}, "c": {"300 K": -89, "600 K": -133, "900 K": -152}}, "undoped_conductivity_over_relaxation_time_1e18_per_ohm_m_s": {"300 K": 7.1, "600 K": 9.4, "900 K": 13}, "undoped_conductivity_over_relaxation_time_by_axis_1e18_per_ohm_m_s": {"a": {"300 K": 7.6, "600 K": 11, "900 K": 15}, "b": {"300 K": 8.2, "600 K": 10, "900 K": 14}, "c": {"300 K": 5.4, "600 K": 7.3, "900 K": 10}}, "undoped_carriers_of_each_sign_per_cm3": {"300 K": 3e+19, "600 K": 4.9e+19, "900 K": 7.6e+19}, "fermi_level_above_the_conduction_band_bottom_eV": {"300 K": [0.12, 0.12, 0.19, 0.5], "600 K": [0.11, 0.12, 0.18, 0.49], "900 K": [0.1, 0.1, 0.16, 0.48]}, "conductivity_mass_in_electron_masses": {"300 K": [0.18, 0.19, 0.25, 0.39], "600 K": [0.24, 0.24, 0.27, 0.4], "900 K": [0.28, 0.28, 0.3, 0.42]}, "seebeck_mass_in_electron_masses": {"300 K": [0.37, 0.38, 0.54, 0.76], "600 K": [0.5, 0.51, 0.6, 0.75], "900 K": [0.6, 0.61, 0.65, 0.74]}, "highest_power_factor_over_relaxation_time_1e10_W_per_m_K2_s": {"300 K": 6.5, "600 K": 21, "900 K": 36}, "doping_at_that_power_factor_per_cm3": {"300 K": 6e+20, "600 K": 4e+20, "900 K": 5e+20}, "seebeck_coefficient_at_that_power_factor_microvolt_per_K": {"300 K": -38, "600 K": -76, "900 K": -95}, "with_a_coefficient_of_at_least_100_microvolt_per_K": {"highest_power_factor_over_relaxation_time_1e10_W_per_m_K2_s": {"900 K": 35}, "doping_at_that_power_factor_per_cm3": {"900 K": 4e+20}, "seebeck_coefficient_at_that_power_factor_microvolt_per_K": {"900 K": -100}}, "overlap_of_these_bands_eV": 0.19}, "ground_state": {"method": "r²SCAN+rVV10", "program": "dft", "energy_above_hull_meV_per_atom": 70, "magnetic_order": "none"}, "notes_on_the_results": {"notes": ["The bands are r²SCAN's, corrected by a fit to HSE06's own levels at 53 k-points. Near the edges the fit misses a point that is left out of it by about 15 meV, on average.", "The bands have an overlap of 0.19 eV, against an overlap of 0.56 eV in r²SCAN with spin–orbit coupling. A narrow gap or an overlap can change much with the method, and these results with it. HSE06 was made self-consistent on a thin k-mesh, which can widen a narrow gap by about 0.05 eV.", "Within 0.3 eV of their bottom, the conduction bands have minima at a point near k = (0, 0.54, 0) (2 valleys) and at a point near k = (0, 0, 0.44) (2 valleys, 0.10 eV higher). Here k is in the reciprocal axes of the conventional cell. Valleys with a barrier of under 15 meV between them count as one. Where two bands cross, the interpolation can make the crossing look like a valley.", "The sums count the calculated bands' states within 1.2 eV of the band edges, with BoltzTraP2's limit on the Fermi function's argument (fd._FD_XMAX) set to 60. For the second set, our script finds the mean squared velocity at each energy in bins of 0.005 meV, on up to eight randomly shifted k-meshes.", "BoltzTraP2 interpolated the bands from 1,869 k-points that symmetry leaves distinct, and misses further points near the edges by about 1 meV. The crystal's lattice planes lie up to 8.2 Å apart, so each k-point near a band edge was put on a line of 16 across the zone, at right angles to those planes. As a check, the sums were repeated with lines of half as many, and with a Fourier series that is smoother from one line to the next, and on a coarser mesh of the interpolated bands, each time with other random shifts. That changes the given tables of Seebeck coefficients and conductivities by 4% or less, with a coefficient's size taken as at least 86 μV/K and at most 500.", "If the real crystal has a gap, even HSE06 may leave it too narrow or closed, since the structure was relaxed without one, which can move the bonds that set it.", "The undoped crystal's own electrons and holes change the coefficient by 10 μV/K or more up to 10²⁰ per cm³ at 300 K, up to 10²⁰ at 600 K and up to 10²⁰ at 900 K, and the second set's often at heavier doping and lower temperature too. Those values hang on the overlap, and on giving electrons and holes the same relaxation time.", "The undoped values hang on the overlap, and the coefficient above all on the assumption that electrons and holes have the same relaxation time.", "The highest power factor is sought among the dopings of 10¹⁷ to 10²¹ per cm³ that give the coefficient the carriers' own sign, and leave the Fermi level within 0.5 eV of the overlap. At 300, 600 and 900 K its coefficient is under 100 μV/K in size, so the carriers' own conduction of heat would leave a poor thermoelectric."]}, "run_times": {"this_property": ["r²SCAN single point, 2 runs (8 atoms): 13 s (75 k-points) and 45 s (480 k-points) on 4 vCPUs (Intel Xeon).", "r²SCAN single point with band energies, 2 runs (8 atoms, 240 k-points): 42 s (bands at 193 k-points) and 47 s (bands at 673 k-points) on 16 vCPUs (Intel Xeon).", "r²SCAN single point with band energies, 2 runs (8 atoms, 240 k-points): 27 s (bands at 7 k-points) and 33 s (bands at 18 k-points) on 4 vCPUs (Intel Xeon).", "r²SCAN+SOC single point with band energies, 12 runs (8 atoms, 288 k-points): from 32 s (bands at 52 k-points) to 2.3 min (bands at 94 k-points) on 16 vCPUs (Intel Xeon), summing to 14 min.", "Gaussian-process model of a hybrid's correction to the bands, 4 runs: 2 s each on 4 vCPUs (Intel Xeon), summing to 8 s.", "HSE06+SOC single point with band energies, 3 runs (8 atoms, 24 k-points, light settings): from 3.8 min (bands at 12 k-points) to 6.6 min (bands at 18 k-points) on 16 vCPUs (Intel Xeon), summing to 14 min.", "r²SCAN+SOC single point with band energies, 11 runs (8 atoms, 288 k-points): from 59 s to 1.9 min (both of those: bands at 115 k-points) on 16 vCPUs (Intel Xeon), summing to 14 min.", "BoltzTraP2, band interpolation and Boltzmann transport, 4 runs (8 atoms, 12 bands): from 47 s to 1.7 min (both of those: 1,869 irreducible k-points) on 4 vCPUs (AMD EPYC), summing to 5.7 min.", "BoltzTraP2, band interpolation and search for valleys (8 atoms, 12 bands, 611 irreducible k-points): 27 s on 4 vCPUs (AMD EPYC).", "Together these used 12 vCPU-hours."]}}